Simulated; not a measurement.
{"formula": "Ga2AsP", "space_group": "R3m", "property": "self-trapping of a carrier as a small polaron", "of": {"carrier": "electron"}, "method": {"name": "r²SCAN supercell at one k-point, searched from several distortions in PBEsol, with the carrier's self-interaction avoided by taking its energy from an orbital of the distorted, neutral cell and its forces from a run with a twentieth of it", "program": "VASP 6.6.1, with our DFT code for the permittivities", "known_error": "In 34 cases in oxides and halides, of which only three were free holes, it agreed with measurement on whether a carrier traps itself."}, "notes": ["A starting distortion around a single atom was calculated for Ga, and for no other element.", "The remaining notes are on the crystal's structure and ground state.", "The gap in r²SCAN is typically 20 to 30% too narrow, by our tests."], "caution": "The crystal's structure or ground state is in some doubt; see the notes after the results.", "values": {"trapping_energy_eV": 0.0}, "structure": {"cell": {"a": 3.93, "c": 19.261}, "sites": [["Ga", "3a", 0, 0, 0], ["Ga", "3a", 0, 0, 0.4952], ["As", "3a", 0, 0, 0.6224], ["P", "3a", 0, 0, 0.1226]], "relaxed_in": "r²SCAN", "starting_structure": "a calculated one from the Materials Project"}, "ground_state": {"method": "r²SCAN", "program": "our DFT code", "energy_above_hull_meV_per_atom": 10, "magnetic_order": "none"}, "notes_on_the_results": {"notes": ["The supercell has 48 atoms, and its images lie 10.4 Å apart. In that cell, at one mean-value k-point, away from Γ, VASP relaxed three starting distortions with PBEsol, in which none bound the electron, and then the likeliest of them with r²SCAN. In r²SCAN, at that k-point, the undistorted cell's lowest empty orbital is 69% on Ga, 20% on P and 11% on As, counting only what lies within spheres about the atoms, which would miss much of it if it is s-like.", "No self-trapped electron was found. From the likeliest starting structure it spread too far to count as localised in both functionals, even when the forces that it exerts on the atoms were artificially increased. So the trapping energy is given as 0. A large polaron, wider than the cell, isn't ruled out.", "The remaining notes are on the crystal's structure and ground state.", "Another structure of this formula, one from Alexandria in space group I-42d, lies 6 meV per atom below the crystal."]}, "run_times": {"this_property": ["Our DFT code, r²SCAN single point (4 atoms, 108 k-points): 2 s on 4 vCPUs (AMD EPYC 9R45).", "Our DFT code, r²SCAN DFPT Γ-point phonons, permittivity and Born charges with their ground state (4 atoms, 256 k-points, 864-point k-mesh for the density and further k-points of its own for the field's response): 1.8 min on 4 vCPUs (AMD EPYC)."]}}